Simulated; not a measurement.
{"fragment": "H2", "formula": "H2", "covered_by": "CH2CHCH2*, 3 in the cell, or 2.9 a nm²", "face": "Ru(0001)", "about": "Part of a network of reactions for the thermal atomic layer deposition of Ru on itself. The slab was cut from the crystal at rev-vdW-DF2's lattice (a = 2.711, c = 4.276 Å), and is 6.4 Å thick, with its lowest 50% of atoms held. In rev-vdW-DF2's tests of this slab with Cl, CO and an adatom, a finer k-mesh than the energies' moved an energy of adsorption by up to 0.01 eV (0.5%), a wider cell (where the site was the same) by 0.01 eV (0.6%), and more held layers by 0.07 eV (3.3%), where the percentages are of those energies' mean size.", "method": "Plane-wave PAW DFT in our DFT code. rev-vdW-DF2 made the structures and vibrations, from starts that learned potentials proposed, and r²SCAN+rVV10, optB88-vdW and RPBE are single points on those structures. optB88-vdW is close kin to rev-vdW-DF2, so their agreement shows little. RPBE has no dispersion, so it binds large fragments too weakly, to the slab and to each other. A star marks what is adsorbed. Energies are electronic, with no zero-point energy unless they say so. PET-MAD ran with D3 dispersion. The slab is Ru64, with its lowest 32 atoms held, in a cell of 1.02 nm² by 22.5 Å, with a dipole correction. Its k-mesh is 2×2 shifted for structures and 3×3 shifted for energies, which are extrapolated from a Gaussian smearing of 0.2 eV. Each energy had a search for lower electronic states. rev-vdW-DF2's also tested for a magnet, and the other methods have spin only where it found one. In a bond or a structure the slab's atoms are marked (s) and the layer's (l), and z is from the slab's highest atom under the layer alone. Atoms count as bonded within 1.22 times the sum of their covalent radii plus 0.1 Å, and hollows of different stacking aren't told apart. Wavenumbers are with the slab held still, so by the reduced mass the stretch of a bond to one of its atoms is too low, by up to about half where that atom is much the lighter. The layer is held still too, so the stretch of a heavy atom's bond to one of its light atoms can be several times too low. The layer's copies are spectators, and whatever the equation names is added to them. Every structure has that same count, which stay whole on the slab but are arranged anew, and its energy is taken against the layer alone, as its own search arranged it, which needn't be the lowest way. What is added can squeeze the spectators into the rest of a small cell, which can cost more than on a wide face at this coverage. Only a metal atom that is added, bare or in a complex, may bond to spectators, and not if one of its ligands is their like. Any other bond to one counts as another species, and so as another step. Whether such a layer would form, or last at a process's temperature, isn't tested here.", "the_layer_alone_in_rev-vdW-DF2": {"copies_by_their_bonds": {"C to 1 Ru (×3)": 2, "C to 1 Ru; C to 2 Ru (×2)": 1}}, "known_errors": ["Against 9 binding energies of H, O and small molecules on Ru, Rh and Ir, derived from measurements, the mean absolute error was 0.33 eV (29% of the mean size) in rev-vdW-DF2, 0.49 (43%) in r²SCAN+rVV10, 0.33 (29%) in optB88-vdW and 0.29 (25%) in RPBE. In rev-vdW-DF2, all of them were too strong. RPBE's error is mostly that of NH₃ and two alkanes, which it binds too weakly or not at all. In rev-vdW-DF2, 7 differences between them of over 0.2 eV (0.61 on average) were 25% off, and 100% had the right sign. So rev-vdW-DF2 missed our pass mark (0.2 eV and 25%, with differences under 50% off and 85% right in sign). Trends between faces are barely tested. No measured case had a halogen, a precursor or a large ligand, or was on Mo or a compound.", "That check is of clean faces. Among spectators only two values were checked, water's binding among O on Ru and CO's barrier to burning among O on Rh (with 0.44 of a layer, against the measured 0.5), and the mean absolute error was 0.18 eV (20% of the mean size) in rev-vdW-DF2, 0.33 (37%) in r²SCAN+rVV10, 0.18 (21%) in optB88-vdW and 0.27 (30%) in RPBE. These are too few for a pass.", "A lower arrangement may exist. A fragment that is no step's reactant has seldom had such a start.", "Of 161 random states and tops on covered faces, a search twice as long from another seed found one lower by over 0.1 eV for 29 (18%), by 1.12 eV at most, and only a higher one for 25. It found one for 1 of the 2 that had none.", "In 14 random cases with no spin in the narrower cells, VASP's r²SCAN+rVV10 gave the saddles' heights over their two ends within 0.008 eV of this program's on average (1.0% of their mean size), and 0.04 eV at worst."], "search": "The learned potential PET-MAD relaxed 56 starts, and then 32 changes to the lowest. The starts brought the free molecule down onto the layer or into a hole in it, or took its poses from the clean face, so a lower form may lie behind a barrier. Another learned potential relaxed the lowest again. DFT relaxed 6 of the proposed structures.", "reaction": "H2(g) → H2*", "its_energy_eV": {"covered": {"rev-vdW-DF2": -0.43, "r²SCAN+rVV10": -0.59, "optB88-vdW": -0.34, "RPBE": -0.11, "range": "0.48 eV, 131% of their mean size (0.25 eV without RPBE)", "signs": "agree"}, "clean": {"rev-vdW-DF2": -0.52, "r²SCAN+rVV10": -0.69, "optB88-vdW": -0.44, "RPBE": -0.28}}, "rise_from_the_clean_face_eV": {"rev-vdW-DF2": 0.1, "r²SCAN+rVV10": 0.09, "optB88-vdW": 0.1, "RPBE": 0.17, "range": "0.08 eV, 70% of their mean size (0.01 eV without RPBE)", "signs": "agree"}, "entrance": "PET-MAD pressed the molecule through the layer onto the slab and lifted it off in several ways, and DFT relaxed only the highest point of the lowest one or two, with the height of its centre held and springs that keep its bonds from stretching far, which can raise it. A point whose layer then moved by over 0.8 Å is passed over, so the easiest way in may be lower. It lay 4.4 Å from the slab, and at -0.11 eV against the free molecule in rev-vdW-DF2. So no clear barrier over the gas was seen, but the potential may hide one further in.", "in_rev-vdW-DF2": {"bonded": "H to 1 Ru (×2)", "bonded_on_the_clean_face": "H to 1 Ru (×2)", "bonds_to_the_slab_Å": {"H1–Ru(s)": [1.74], "H2–Ru(s)": [1.72]}, "own_bonds_Å": {"H1–H2": 0.94}, "bader_charge_e": -0.09, "bader_charges_e": {"H1": -0.04, "H2": -0.04}, "work_function_eV": {"the_layer_alone": 3.92, "with_it": 3.85}, "wavenumbers_cm-1": "248 335 469 780 1742 2151", "to_the_nearest_spectators_Å": ["H2–H(l) 2.35", "H2–H(l) 2.41", "H1–H(l) 3.33"], "structure_Å": "H1 0.00 0.00 1.65; H2 0.51 -0.79 1.67; Ru(s) 0.28 -0.46 0.00; H(l) 2.61 -1.27 2.63; H(l) -1.47 -1.88 2.49; H(l) -2.77 1.61 2.58"}, "doubts": ["Some of these results are doubtful; see the notes after them."], "notes_on_the_results": {"doubts": ["On PET-MAD 9 of 40 starts of H2* on the clean face broke up, so it may split as it lands. Its state is only the lowest that stayed whole."]}, "run_times": ["a search for a fragment's layers with the learned potential PET-MAD (136 atoms): 3,846 s on 16 vCPUs (AMD EPYC).", "anneals by molecular dynamics, and relaxations with a learned potential, and not DFT (88 atoms): 125 s on one shared H100.", "relaxations with a learned potential, and not DFT, 2 runs (88 to 90 atoms): 1 to 2 s each on one shared H100.", "rev-vdW-DF2 relaxation of a slab in our DFT code, 10 runs (88 to 90 atoms): 64 to 312 s each on 16 vCPUs (AMD EPYC, Intel Xeon).", "rev-vdW-DF2 single point on a slab in our DFT code, with a search for lower electronic states, 6 runs (88 to 90 atoms): 24 to 731 s each on 16 vCPUs (AMD EPYC, Intel Xeon).", "a search for a fragment's poses with the learned potential PET-MAD (66 atoms): 158 s on 16 vCPUs (AMD EPYC).", "a search for a fragment's poses among spectators with the learned potential PET-MAD (90 atoms): 596 s on 16 vCPUs (Intel Xeon).", "r²SCAN+rVV10 single point on a slab in our DFT code, with a search for lower electronic states, 4 runs (88 to 90 atoms): 133 to 211 s each on 16 vCPUs (AMD EPYC, Intel Xeon).", "optB88-vdW single point on a slab in our DFT code, with a search for lower electronic states, 4 runs (88 to 90 atoms): 54 to 106 s each on 16 vCPUs (AMD EPYC, Intel Xeon).", "RPBE single point on a slab in our DFT code, with a search for lower electronic states, 4 runs (88 to 90 atoms): 42 to 78 s each on 16 vCPUs (AMD EPYC, Intel Xeon).", "rev-vdW-DF2 force constants of an adsorbate by finite differences in our DFT code (90 atoms): 283 s on 16 vCPUs (Intel Xeon).", "rev-vdW-DF2 relaxation with a molecule's height held in our DFT code, with the learned potential PET-MAD choosing the steps, 2 runs (90 atoms): 105 to 137 s each on 16 vCPUs (Intel Xeon)."]}